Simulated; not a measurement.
{"material": "amorphous La₅₄Hf₄₆ oxynitride with 33% N", "nominal_atomic_percent": {"Hf": 18.51, "La": 21.73, "N": 19.72, "O": 40.04}, "how_its_cells_were_made": "The learned potential PET-MAD-S 1.6 cooled 6 melts of about 102 atoms (starting temperature 4500 K) at 98 to 99 K/ps, with its pressure corrected to DFT's, to 45% of their starting temperature, and then to 300 K in a few ps. VASP, in r²SCAN+rVV10 without spin, then relaxed each glass's atoms and volume at 0 K. Springs kept the hot anions from pairing. So fast a quench leaves more disorder than a real glass has, and the composition may really crystallise or unmix.", "cell": "Number 4 of 6. One cell's values scatter about the glass's.", "atoms_in_the_cell": {"Hf": 19, "La": 22, "N": 20, "O": 41}, "structure": {"method": "A learned potential's quench, last relaxed in r²SCAN+rVV10 by our DFT code.", "cubic_cell_side_angstrom": 11.736, "positions_angstrom": {"Hf": [[4.3, 2.75, 6.84], [6.32, 9.49, 8.09], [8.01, 6.6, 5.81], [10.06, 6.85, 3.27], [10.66, 9.96, 4.47], [6.98, 6.97, 9.93], [1.03, 5.26, 2.35], [1.04, 1.97, 8.18], [6.96, 5.97, 1.16], [9.87, 1.5, 10.69], [3.1, 10.66, 2.13], [4.63, 8.79, 11.3], [3.98, 5.68, 1.66], [4.85, 9.02, 5.28], [7.95, 9.78, 5.58], [11.32, 10.07, 1.38], [4.67, 5.81, 4.72], [9.84, 6.98, 0.02], [6.78, 0.89, 8.37]], "La": [[8.54, 10.22, 10.7], [1.4, 7.02, 11.08], [10.26, 4.55, 9.25], [0.67, 10.84, 10.11], [9.78, 3.82, 1.36], [6.85, 8.99, 2.22], [7.48, 3.61, 4.23], [10.61, 8.3, 8.18], [2.99, 8.45, 8.18], [7.33, 4.03, 7.76], [9.84, 0.43, 7.18], [5.99, 2.55, 1.07], [4.11, 4.36, 10.09], [3.82, 0.49, 9.82], [1.73, 2.39, 0.53], [1.7, 7.85, 4.54], [2.25, 11.38, 5.87], [1.99, 5.34, 7.15], [8.95, 0.56, 2.52], [10.81, 3.69, 5.17], [2.94, 2.88, 3.77], [5.83, 0.44, 4.89]], "N": [[2.25, 4.84, 0.64], [5.68, 6.53, 2.75], [7.35, 11.16, 7.05], [8.01, 8.54, 9.18], [3.79, 7.29, 5.75], [10.84, 3.17, 11.09], [6.43, 10.05, 4.24], [8.44, 1.66, 9.09], [6.8, 8.31, 6.43], [3.72, 1.44, 5.51], [3.68, 4.26, 5.7], [4.44, 10.03, 6.96], [1.52, 10.03, 0.98], [3.33, 9.87, 4.02], [6.53, 5.27, 5.74], [2.79, 5.82, 3.34], [9.1, 5.47, 4.38], [8.36, 5.73, 11.04], [11.09, 6.08, 1.36], [6.47, 7.87, 11.73]], "O": [[1.68, 1.42, 10.28], [7.55, 4.19, 1.88], [10.75, 11.7, 0.06], [0.06, 6.03, 4.07], [6.74, 1.51, 3.06], [3.57, 7.36, 0.37], [3.33, 9.94, 10.19], [2.93, 0.9, 2.26], [8.48, 1.8, 0.46], [0.18, 3.89, 7.7], [11.15, 1.21, 9.01], [9.12, 11.38, 4.72], [8.87, 5.95, 7.49], [8.62, 7.16, 1.77], [11.1, 11.28, 2.97], [0.93, 8.68, 9.35], [9.09, 2.98, 6.33], [11.01, 6.49, 10.08], [5.42, 4.92, 0.26], [11.24, 8.65, 2.98], [0.98, 7.35, 6.82], [10.29, 10.44, 9.11], [8.55, 10.27, 1.37], [2.8, 3.11, 8.22], [6.32, 2.22, 6.48], [4.05, 2.26, 11.44], [4.66, 3.77, 2.64], [4.79, 10.13, 1.09], [9.59, 2.68, 3.41], [9.92, 9.72, 6.45], [9.06, 8.31, 4.43], [0.65, 3.39, 2.75], [5.97, 5.34, 9.08], [2.05, 0.09, 8.15], [10.53, 8.87, 11.6], [0.38, 1.43, 6.34], [0.63, 9.86, 5.36], [6.21, 11.12, 9.61], [5.18, 8.18, 9.32], [2.65, 6.14, 9.26], [5.27, 2.25, 8.8]]}}, "density": {"method": "The volume that VASP's r²SCAN+rVV10 gave after the learned potential's quench.", "known_error": "It was 4% from the measured density (root mean square) in 45 oxide glasses and dense films.", "g_per_cm3": 7.58}, "thermal_conductivity": {"method": "Calculated by the harmonic theory of Allen and Feldman, in r²SCAN+rVV10 without spin, by our plane-wave PAW DFT code. That relaxed the cell's atoms again at its volume, to 0.003 eV/Å, and found its force constants by perturbation theory, at 500 eV and Γ. They were interpolated to 4×4×4 wavevectors, with the long-ranged forces of the Born charges. A mode's diffusivity sums its couplings to the others by the heat flux, and we gave that sum's delta function a Gaussian's standard deviation of 0.87 meV, which is four spacings of the lower half of the modes. The modes have Bose–Einstein statistics, and the structure is frozen at every temperature. Anharmonicity, the long free paths of sound waves, any electrons' heat and a film's interfaces are left out.", "known_error": "It usually reads low, and it failed its check on films. For about 55 bulk oxide glasses at room temperature, it gave a median 0.8 of the measured value, and 0.65 to 1.1 for eight in ten. About a quarter of those were measured as diffusivities, which we multiplied by our own heat capacities. For 19 oxide and nitride films the median was 0.8 too, but that range was 0.5 to 1.6, and it predicted the changes between one laboratory's films no better than assuming none. In–Zn and In–Ga–Zn oxides read 0.45 to 0.75, and no oxide of Hf or Zr could be checked. Other temperatures are nearly unchecked, and the cold values can be much lower still, as Si₃N₄'s was at 100 K.", "at_300_k_w_per_m_k": 0.71, "along_x_y_and_z_at_300_k_w_per_m_k": [0.745, 0.721, 0.663], "by_temperature_w_per_m_k": {"100 K": 0.391, "150 K": 0.516, "200 K": 0.605, "250 K": 0.667, "300 K": 0.71, "400 K": 0.761, "500 K": 0.789, "600 K": 0.805}}, "dielectric_response": {"method": "Perturbation theory in r²SCAN+rVV10 by our DFT code, on a shifted 2×2×2 mesh, with the ions' part from the harmonic modes at Γ. One soft mode can dominate that part in a cell.", "known_error": "These weren't themselves checked against measurements. In 356 oxide cells both constants were a median 2% above those of a method in VASP, whose static constant erred by about 25% against measured oxides. That one was 1.6 to 1.8 times too high for five of nine films with much La or Zr, and only 0.4 to 0.6 of the four highest measured constants, those of Nb₂O₅, SrTa₂O₆, LaLuO₃ and a bismuth borate.", "electronic_dielectric_constant": 5.13, "static_dielectric_constant": 24.6, "mean_born_charges_e": {"Hf": 4.36, "La": 4.15, "N": -3.22, "O": -2.68}}, "run_times": ["r²SCAN+rVV10 relaxation, perturbation theory with a field and Allen–Feldman sums in our DFT code (102 atoms): 967 s on 16 vCPUs (AMD EPYC)."]}